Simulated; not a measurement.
{"formula": "TiO2", "space_group": "I4_1/amd", "property": "a dopant's or impurity's charge states, levels and formation energy", "of": {"defect": "P on Ti's site"}, "series": ["Guests on Ti's site in TiO2 (I4_1/amd)", "P on Ti's site in different crystals"], "results": {"r²SCAN": {"method": {"name": "r²SCAN supercell at one k-point, searched from several starting structures in PBEsol, corrected for its size, and set against HSE06's band edges, with the energies of the states that are stable or nearly so from a larger supercell of 144 atoms", "program": "VASP 6.6.1 for the supercells and the alignment of the band edges, and our DFT code for the host's permittivities, gap in HSE06 and competing phases, with our own scripts for the search, the relaxations and the size correction", "known_error": "As it's run here, 16 levels of single donors were 0.12 eV from measured ones on average, or 39% of their mean depth. It gave no value for 4 more, which may be the harder ones. The tests of the method as it's run here weren't blind: the calculation, and our rules for which values count, were refined after results on those cases had been seen, though nothing was fitted to them. With earlier builds and no larger supercell, a blind test missed our pass mark on 20 donors, whose depths were 0.15 eV from measured ones on average (75% of the mean depth). Formation energies were checked only for 8 interstitial 3d metals in Si, and were 0.43 eV (16%) from measured ones on average, and mostly too low.", "formation_energies": "They are VASP's, all raised by 0.18 eV, which is our DFT code's difference from it on single points at a charge of +1, each with its own elements. That is because VASP's PAW files here are lighter."}, "values": {"host_band_gap_in_HSE06_eV": 3.63, "stable_charges": [1, 0], "transition_levels": [{"charges": "+1/0", "rests_on": "a hydrogen-like model with r²SCAN's band mass", "above_valence_band_eV": 3.63, "below_conduction_band_eV": 0.0, "kind": "shallow donor"}], "formation_energy_with_fermi_level_at_valence_band_top_eV": {"+1": -1.35, "0": 2.27, "-1": 6.59}, "formation_energy_with_fermi_level_in_mid_gap_eV": 0.46, "growth_for_these_energies": {"favours_the_defect": "most", "chemical_potentials_from_elements_at_0_K_eV": {"P": 0.0, "Ti": -3.21}, "in_equilibrium_with": ["elemental P", "solid Ti₂O(PO₄)₂ (structure by analogy)"]}}, "bader_charges": {"method": "Bader's partition of r²SCAN's density in our DFT code, on VASP's structures and spins, in units of e. They are usually much smaller than formal charges.", "by_the_cell's_charge": {"+1": {"guest": 3.76, "atom_that_it_replaces": 2.37, "nearest_neighbours": [{"element": "O", "count": 6, "mean_charge": -1.34, "in_the_perfect_crystal": -1.19}]}}}, "second_code": {"method": "Our DFT code repeated the stable states in r²SCAN as single points on VASP's structures and spins, with its own PAW files and its own energies of the elements. It then searched each for a lower electronic state, with the spin free and the atoms held. The structures, the band edges, any change in a larger supercell and any hydrogen-like estimate are taken from the first calculation, so those aren't checked.", "formation_energy_from_the_elements_in_mid_gap": {"VASP_eV": 3.5, "dft_eV": 3.68, "difference_as_percent": 5.1}, "search_by_charge": {"+1": "It found no state more than 0.05 eV lower."}}}, "HSE06": {"method": {"name": "HSE06 supercell at one k-point, with the atoms relaxed from where r²SCAN left them after a search in PBEsol, and corrected for its size, with r²SCAN's changes of energy in a larger supercell of 144 atoms", "program": "Our DFT code, after the semilocal runs in VASP 6.6.1, with our own scripts for the search, the relaxations and the size correction", "known_error": "As it's run here, 19 levels of single donors were 0.10 eV from measured ones on average, or 32% of their mean depth. It gave no value for 1 more, which may be the harder ones. The tests of the method as it's run here weren't blind: the calculation, and our rules for which values count, were refined after results on those cases had been seen, though nothing was fitted to them. With an earlier build of VASP, no larger supercell and the atoms held, a blind test missed our pass mark on 20 donors, whose depths were 0.13 eV from measured ones on average (59% of the mean depth)."}, "values": {"host_band_gap_eV": 3.67, "stable_charges": [1, 0], "transition_levels": [{"charges": "+1/0", "rests_on": "a hydrogen-like model with r²SCAN's band mass", "above_valence_band_eV": 3.67, "below_conduction_band_eV": 0.0, "kind": "shallow donor"}]}}, "DD-RSH-CAM": {"method": {"name": "DD-RSH-CAM supercell at one k-point, with the atoms relaxed from where r²SCAN left them after a search in PBEsol, and corrected for its size, with r²SCAN's changes of energy in a larger supercell of 144 atoms", "program": "Our DFT code, after the semilocal runs in VASP 6.6.1, with our own scripts for the search, the relaxations and the size correction", "known_error": "As it's run here, 20 levels of single donors were 0.15 eV from measured ones on average, or 50% of their mean depth, and mostly too deep. The tests of the method as it's run here weren't blind: the calculation, and our rules for which values count, were refined after results on those cases had been seen, though nothing was fitted to them. With an earlier build of VASP, no larger supercell and the atoms held, a blind test missed our pass mark on 17 donors, whose depths were 0.19 eV from measured ones on average (79% of the mean depth)."}, "values": {"host_band_gap_eV": 4.66, "stable_charges": [1, 0], "transition_levels": [{"charges": "+1/0", "above_valence_band_eV": 4.25, "below_conduction_band_eV": 0.41}], "capture_of_a_carrier": {"charge_before": 0, "captures": "hole", "zero_phonon_line_eV": 4.25, "relaxation_energy_eV": 0.91, "mean_phonon_energy_meV": 89, "huang_rhys_factor": 10.3, "classical_barrier_to_nonradiative_capture_eV": 3.05, "emission_peak_if_radiative_eV": 3.34, "emission_width_at_300_K_eV": 0.69}}}}, "agreement": "The functionals r²SCAN, HSE06 and DD-RSH-CAM agree that this defect can turn positive (a donor level), and that it is stable at a charge of +1 and 0. A level counts here however deep it is, and needn't dope the crystal. The one level that can be compared is (+1/0): r²SCAN, HSE06 and DD-RSH-CAM put it 100%, 100% and 91% of the way up their gaps, and differ by 9% of the gap. In r²SCAN and HSE06 it is taken as shallow, with a hydrogen-like model's depth. These results aren't independent: the hybrids start from r²SCAN's structures and spins, or from each other's, and try no other charge, and r²SCAN takes HSE06's band edges.", "formation_energy_from_the_elements_in_mid_gap": {"about": "The guest comes from its element at 0 K, and any atom that it replaces returns to its own, so no compound limits their chemical potentials. The Fermi level is in the middle of HSE06's gap, and each method has its own lowest charge there. The elements have r²SCAN's structures and magnetic orders in each method, but for weak moments and moves worth under 0.05 eV, and any change that r²SCAN found in a larger supercell is added in each. Unless it's noted otherwise, the r²SCAN and rev-vdW-DF2 values are VASP's, shifted by our DFT code's difference from it on single points in r²SCAN. The HSE06 value comes from the same code and supercells as its levels, with no dispersion forces. The rev-vdW-DF2 value comes from single points in VASP on r²SCAN's structures and spins, at each charge within 0.5 eV of the lowest in r²SCAN. HSE06's and rev-vdW-DF2's formation energies haven't been checked against measurements. HSE06's value rests on elemental Ti, and a hybrid is poorly suited to a metal with partly filled d bands.", "r²SCAN": {"program": "VASP, shifted towards our DFT code", "charge": 1, "energy_eV": 3.68}, "HSE06": {"program": "our DFT code", "charge": 1, "energy_eV": 3.56, "by_charge_with_fermi_level_at_valence_band_top_eV": {"+1": 1.72}}, "rev-vdW-DF2": {"program": "VASP, shifted towards our DFT code", "charge": 1, "energy_eV": 3.39}, "agreement": {"on_the_sign": "they agree", "spread_eV": 0.29, "spread_as_percent_of_the_mean_size": 8}}, "explaining_quantities": {"about": "These are for the first supercell, and the charges that came out stable, except those whose energy is only an estimate. Each functional relaxes from the last one's structure, and stops once it's predicted to gain under 8 meV more (16 in r²SCAN, after its first step), so distances may be a few hundredths of an Å off its own minimum, or still the last one's. One k-point can split bonds that should be equal, by as much as 6% for a soft centre in a narrow gap, and so a splitting of that size doesn't show a real distortion. A guest's move off its site may be false too. Orbitals are Kohn–Sham ones at the supercell's one k-point, which misses the band edges, and count from that functional's own valence-band top with no correction for the cell's charge, so they aren't transition levels. The nearest atoms needn't all be bonded.", "host_band_edges_on_r²SCAN's_structure_with_the_mean_potentials_aligned": {"r²SCAN": {"valence_band_top_eV": 0.0, "conduction_band_bottom_eV": 2.51}, "HSE06": {"valence_band_top_eV": -0.63, "conduction_band_bottom_eV": 3.0}}, "host_static_permittivity_in_r²SCAN_principal_values": [27.2, 58.1, 58.1], "r²SCAN": {"moments_and_shares": "within VASP's atomic spheres", "nearest_atoms_of_the_replaced_atom_Å": {"O": [1.93, 1.93, 1.93, 1.93, 1.99, 1.99]}, "by_charge": {"+1": {"nearest_atoms_Å": {"O": [1.7, 1.7, 1.75, 1.75, 1.75, 1.75]}, "guest_off_its_site_Å": 0.0, "largest_move_of_a_host_atom_Å": 0.29, "the_cell's_moment_μB": 0, "highest_filled_orbital": {"eV": 0.14, "percent_on_the_guest": 0}, "lowest_empty_orbital": {"eV": 2.92, "percent_on_the_guest": 0}}}}, "HSE06": {"moments_and_shares": "Hirshfeld's and Voronoi's, in our DFT code", "nearest_atoms_of_the_replaced_atom_Å": {"O": [1.94, 1.94, 1.93, 1.93, 1.98, 1.98]}, "by_charge": {"+1": {"nearest_atoms_Å": {"O": [1.7, 1.7, 1.75, 1.75, 1.75, 1.75]}, "guest_off_its_site_Å": 0.0, "largest_move_of_a_host_atom_Å": 0.28, "the_cell's_moment_μB": 0, "highest_filled_orbital": {"eV": 0.14, "percent_on_the_guest": 0}, "lowest_empty_orbital": {"eV": 4.14, "percent_on_the_guest": 0}}}}, "DD-RSH-CAM": {"moments_and_shares": "Hirshfeld's and Voronoi's, in our DFT code", "nearest_atoms_of_the_replaced_atom_Å": {"O": [1.94, 1.94, 1.94, 1.94, 1.96, 1.96]}, "by_charge": {"+1": {"nearest_atoms_Å": {"O": [1.69, 1.69, 1.75, 1.75, 1.75, 1.75]}, "guest_off_its_site_Å": 0.0, "largest_move_of_a_host_atom_Å": 0.28, "the_cell's_moment_μB": 0, "highest_filled_orbital": {"eV": 0.15, "percent_on_the_guest": 0}, "lowest_empty_orbital": {"eV": 5.12, "percent_on_the_guest": 0}}, "0": {"nearest_atoms_Å": {"O": [1.69, 1.69, 1.71, 1.76, 1.76, 1.77]}, "guest_off_its_site_Å": 0.01, "largest_move_of_a_host_atom_Å": 0.28, "the_cell's_moment_μB": 1, "moment_on_the_guest_μB": 0.0, "highest_filled_orbital": {"eV": 2.53, "percent_on_the_guest": 0}, "lowest_empty_orbital": {"eV": 5.05, "percent_on_the_guest": 0}}}}}, "structure": {"host": {"relaxed_in": "r²SCAN", "relaxed_by": "our DFT code", "origin_choice": 2, "cell": {"a": 3.778, "c": 9.58}, "sites": [["Ti", "4a", 0, 0.75, 0.125], ["O", "8e", 0, 0.25, 0.0823]], "starting_structure": "a measured one from the Crystallography Open Database"}, "defect_in_r²SCAN": {"supercell_vectors_Å": [[0.0, 0.0, 9.58], [-7.555, 7.555, 0.0], [-9.444, -1.889, 4.79]], "the_16_nearest_atoms_from_the_guest_by_charge_Å": {"+1": [["O", 0.0, 0.01, -1.7], ["O", -0.01, 0.0, 1.7], ["O", -0.01, -1.73, -0.25], ["O", 1.73, 0.01, 0.25], ["O", -1.73, 0.0, 0.25], ["O", 0.0, 1.73, -0.25], ["Ti", 1.86, 0.0, 2.37], ["Ti", 0.0, -1.86, -2.36], ["Ti", -1.87, 0.01, 2.37], ["Ti", 0.0, 1.87, -2.37], ["Ti", 0.01, 3.68, 0.06], ["Ti", -0.01, -3.68, 0.06], ["Ti", -3.69, -0.01, -0.06], ["Ti", 3.69, 0.01, -0.06], ["O", 1.87, -1.83, -2.79], ["O", -1.88, 1.82, -2.79]]}}}, "notes": {"on all the methods": ["Charges from +1 to −1 were calculated, in a supercell of 72 atoms whose images lie 9.6 Å apart. There, at one mean-value k-point, away from Γ, VASP relaxed 16 defect structures with PBEsol, and then, with r²SCAN, the best at each charge that the defect held. A relaxation stops, often at its first step in the second functional, once it is predicted to gain under 4 meV more in the first or 8 meV in the second (16 after its first step), and that gain is counted. One that runs out of steps may have up to 50 meV left. The size correction (after Kumagai and Oba) uses a static permittivity of 27 to 58 by axis. Of the structures in PBEsol, 4 began from random distortions, at a charge of +1. Where PBEsol left other forms near the best there, the lowest few were relaxed in r²SCAN too. Last, one in PBEsol began from the best structure of a nearby charge. That stage found no clearly lower state that is counted.", "Only the nearest neighbours are listed, so longer bonds may be left out.", "Every value leaves out spin–orbit coupling, which in r²SCAN hardly changes the host's gap.", "The host was relaxed with its symmetry kept. On a coarser k-mesh that both codes took, VASP's gap with the supercell's PAW files differs from our DFT code's in HSE06 by −0.082 eV (−2.3%), and in DD-RSH-CAM by −0.095 eV (−2.1%). The conduction-band bottom is set by our DFT code's gap, so depths below it from VASP's cells would change by as much against VASP's own.", "DD-RSH-CAM's share of exact exchange comes from the electronic permittivity in r²SCAN, and wasn't made self-consistent. Fitted to the screening in the random-phase approximation on r²SCAN's bands, its inverse range is 1.39 Å⁻¹.", "The search can still miss a lower structure. In 91 settled defects of a random sample, twelve further random starting structures at each charge that they held lowered the least energy at some Fermi level by over 0.1 eV in 11, in r²SCAN's first supercell. The median of those falls was 0.4 eV (17% of the gap), and the largest 1.9 eV. Counting unstable charges too, 27 of 424 states fell by over 0.1 eV. This record's values include no such further random structures.", "To scale any error here, 0.1 eV is 2.8% of this crystal's gap in HSE06. The tests and other runs of ours that the methods' notes cite mostly used earlier builds of the programs."], "on r²SCAN": ["Aligned by the mean electrostatic potential, HSE06's valence-band top lies 0.63 eV below r²SCAN's, and its conduction-band bottom 0.49 eV above r²SCAN's, whose gap is 2.51 eV with the supercell's settings. Unless it is said below, a deep level stays put while those edges move, so its depth changes by that edge's shift.", "With r²SCAN, VASP also relaxed the states that are stable or nearly so in a larger supercell, of 144 atoms whose images lie 12.2 Å apart, and corrected them likewise. That changed their energies by +0.03 eV at +1. The results include those changes, while the structures are the first cell's. Any other charge takes the change of the nearest one that was repeated. Counting from the valence-band top, the first cell alone gave (+1/0) shallow, under 0.01 eV from the conduction-band bottom by a hydrogen-like model.", "The level (+1/0) is shallow: no deeper state of its electron was found by a search that began in PBEsol, and a hydrogen-like model with a calculated band mass of 0.63 free-electron masses binds it by under 0.01 eV. No negative state was found to be stable in the gap (though the crossing (+1/−1) lies only 0.34 eV inside the conduction band).", "At a charge of +1, it has 6 O at 1.70 to 1.75 Å, where Ti had 6 O at 1.93 to 1.99 Å.", "At a charge of −1 it or the atoms near it can rearrange, but the best such structure that was found misses being stable by 0.68 eV where it comes nearest: it has 3 O at 1.61 to 1.66 Å, where Ti had 6 O at 1.93 to 1.99 Å (of which 3 O are now 2.17 to 2.44 Å away), and lies 0.4 Å off the site.", "O₂ is taken as no richer than at 1000 K and 1 bar, and all else is at 0 K. With the Fermi level less than 1.35 eV above the valence-band top its energy is below zero, so it would form until it had pushed the Fermi level back.", "In such a compound of Ti, HSE06's gap may be too wide as well as too narrow, and the levels' depths err with it. The edges' error also passes into the formation energies of charged states, and of those with a shallow or localised carrier.", "The chemical potentials rest on energies at 0 K in r²SCAN, by our DFT code, of the elements, the host and any competing phases, each relaxed within its symmetry and searched for lower magnetic states in small cells. Those phases were picked from lists of known and predicted crystals by earlier calculations and learned potentials' estimates, so one may have been missed. Unmeasured cells that seem to be only the host with a little of the guest weren't counted."], "on HSE06": ["Our DFT code then relaxed the perfect cell and three of the defect's structures in HSE06, on the same lattice. The perfect cell's atoms moved by up to 0.01 Å, which gained 0.06 eV, and the defect's structures were given the same moves beforehand. The valence-band top and the gap of 3.67 eV are HSE06's by our DFT code for the crystal's own cell, whose atoms were relaxed likewise, but on a k-mesh and with its symmetry kept. That widened the gap by 0.04 eV.", "At each structure's end our DFT code searched for a lower electronic state, with the net spin free. The atoms were held in that search, so it can miss a state that is lower only once they have moved. For the states that count it found none more than 0.03 eV lower.", "With r²SCAN, VASP also relaxed the states that are stable or nearly so in a larger supercell, of 144 atoms whose images lie 12.2 Å apart, and corrected them likewise. That changed their energies by +0.03 eV at +1. HSE06 wasn't run in that cell, and its energies at those charges are given the same changes. Any other charge takes the change of the nearest one that was repeated.", "As the Fermi level rises through the gap, the defect's charge goes from +1 to 0. (+1/0) is shallow: no deeper state of its electron was found, and a hydrogen-like model with a calculated band mass of 0.63 free-electron masses binds it by under 0.01 eV. No negative state was found to be stable in the gap (though the crossing (+1/−1) lies only 0.36 eV inside the conduction band).", "Counting from the valence-band top, the study from r²SCAN's energies, in HSE06's gap of 3.63 eV on r²SCAN's structure, has (+1/0) shallow, under 0.01 eV from the conduction-band bottom by a hydrogen-like model.", "At a charge of +1, it has 6 O at 1.70 to 1.75 Å, where Ti had 6 O at 1.94 to 1.97 Å.", "At a charge of −1 it can rearrange, but the best such structure that was found misses being stable by 0.72 eV where it comes nearest: it has 3 O at 1.64 to 1.68 Å, where Ti had 6 O at 1.94 to 1.97 Å (of which 3 O are now 2.33 to 2.57 Å away), and lies 0.5 Å off the site.", "In HSE06 some of the charge is in a band at a charge of 0, so that state is left out.", "The defect's own relaxation in HSE06 gained 0.02 eV at +1 and 0.22 eV at −1.", "These further numbers aren't settled. A state at a charge of 0 isn't counted, since some of the charge is in a band. If it is counted, then by HSE06's own states, at +1, 0 and −1, (+1/0) lies 0.26 eV inside the conduction band. The energy of so spread an electron depends on the cell. At its one k-point, the perfect crystal's lowest empty level lies 0.46 eV above the conduction-band bottom, and the electron gains up to 0.16 eV by exchange with itself.", "A shallow level's depth isn't the hybrid's own, since the model takes the mass and permittivity that the study in r²SCAN used. In such a compound of Ti, HSE06's gap may be too wide as well as too narrow, and the levels' depths err with it."], "on DD-RSH-CAM": ["Our DFT code then relaxed the perfect cell and three of the defect's structures in DD-RSH-CAM, on the same lattice. The perfect cell's atoms moved by up to 0.02 Å, which gained 0.19 eV, and the defect's structures were given the same moves beforehand. The valence-band top and the gap of 4.66 eV are DD-RSH-CAM's by our DFT code for the crystal's own cell, whose atoms were relaxed likewise, but on a k-mesh and with its symmetry kept. That widened the gap by 0.09 eV. DD-RSH-CAM's share of exact exchange falls from 100% at short range to 17% at long range, which is the inverse of the crystal's electronic permittivity, and is half way between at 0.3 Å. Where a band edge is made of d levels whose shell isn't full, DD-RSH-CAM's gap can be far too wide: by 1 to 3 eV in the monoxides from MnO to NiO (Liu et al., 2020, J. Phys.: Condens. Matter 32, 015502). In our tests it is 0.7 eV too wide in TiO₂, whose shell is empty, and in LiCoO₂, whose cobalt has no moment, it is 6.5 eV where HSE06 gives 4.2.", "At each structure's end our DFT code searched for a lower electronic state, with the net spin free. The atoms were held in that search, so it can miss a state that is lower only once they have moved. For the states that count it found none more than 0.03 eV lower.", "With r²SCAN, VASP also relaxed the states that are stable or nearly so in a larger supercell, of 144 atoms whose images lie 12.2 Å apart, and corrected them likewise. That changed their energies by +0.03 eV at +1. DD-RSH-CAM wasn't run in that cell, and its energies at those charges are given the same changes. Any other charge takes the change of the nearest one that was repeated.", "As the Fermi level rises through the gap, the defect's charge goes from +1 to 0. (+1/0) lies 4.25 eV above the valence-band top and 0.41 eV below the conduction-band bottom. No negative state was found to be stable in the gap (though the crossing (0/−1) lies only 0.08 eV inside the conduction band).", "Counting from the valence-band top, the study from r²SCAN's energies, in HSE06's gap of 3.6 eV, has (+1/0) shallow, under 0.01 eV from the conduction-band bottom by a hydrogen-like model.", "At a charge of +1, it has 6 O at 1.69 to 1.75 Å, where Ti had 6 O at 1.94 to 1.96 Å. At a charge of 0, with one unpaired electron and 83% of the atoms' spin on one Ti, it has 6 O at 1.69 to 1.77 Å, where Ti had 6 O at 1.94 to 1.96 Å.", "At a charge of −1 it can rearrange, but the best such structure that was found misses being stable by 0.08 eV where it comes nearest: it has 3 O at 1.63 to 1.66 Å, where Ti had 6 O at 1.94 to 1.96 Å (of which 3 O are now 2.40 to 2.62 Å away), and lies 0.5 Å off the site.", "The defect's own relaxation in DD-RSH-CAM gained 0.04 eV at +1, 0.49 eV at 0 and 0.39 eV at −1.", "At a charge of 0 the defect can capture a hole from the valence-band top, which frees 4.25 eV. The atoms then move, by 1.5 amu^½ Å in mass-weighted distance, and give 0.91 eV to phonons, so the emission peaks at 3.34 eV. Of that relaxation, 0.19 eV is the correction for the cell's size, mostly for the ions' polarisation beyond it. The motion and its forces are only those within the cell. By the forces that set off that motion, the phonons' mean energy is 89 meV, and so the Huang–Rhys factor is 10. That makes the band 0.67 eV wide at half its height in the cold, and 0.69 eV at 300 K. The two states' parabolas cross 3.1 eV up, which is the classical barrier to capture without light. Any error in DD-RSH-CAM's gap passes into these energies. Stiff modes rule the phonons' mean energy, so the Huang–Rhys factor is a lower bound. This hybrid's light, as it's calculated here, wasn't checked against measurement."]}, "run_times": ["HSE06 single point, with a search for lower states, in our DFT code (72 atoms): 349 s on 8 vCPUs (AMD EPYC).", "HSE06 relaxation, with a search for lower states, in our DFT code (72 atoms): 170 s on 8 vCPUs (AMD EPYC).", "HSE06 band edges of the host in our DFT code (6 atoms): 8 s on 16 vCPUs (AMD EPYC).", "HSE06 relaxation of the host's own cell in our DFT code (6 atoms): 70 s on 8 vCPUs (Intel Xeon).", "HSE06 band edges of the host in our DFT code (6 atoms): 18 s on 8 vCPUs (AMD EPYC).", "HSE06 relaxation, with a search for lower states, in our DFT code, 3 runs (72 atoms): 16 to 30 s each on one H200.", "DD-RSH-CAM single point, with a search for lower states, in our DFT code (72 atoms): 396 s on 8 vCPUs (AMD EPYC).", "DD-RSH-CAM relaxation, with a search for lower states, in our DFT code (72 atoms): 197 s on 8 vCPUs (AMD EPYC).", "DD-RSH-CAM band edges of the host in our DFT code (6 atoms): 13 s on 16 vCPUs (AMD EPYC).", "DD-RSH-CAM relaxation of the host's own cell in our DFT code (6 atoms): 35 s on 8 vCPUs (AMD EPYC).", "DD-RSH-CAM band edges of the host in our DFT code (6 atoms): 32 s on 8 vCPUs (AMD EPYC).", "DD-RSH-CAM relaxation, with a search for lower states, in our DFT code, 3 runs (72 atoms): 24 to 71 s each on one H200.", "DD-RSH-CAM single point, with a search for lower states, in our DFT code (72 atoms): 11 s on one H200.", "HSE06 single point of a reference in our DFT code, 2 runs (2 to 4 atoms): 20 to 37 s each on 8 vCPUs (AMD EPYC).", "r²SCAN single point, with a search for lower states, in our DFT code, 2 runs (72 atoms): 30 to 36 s each on 8 vCPUs (AMD EPYC).", "r²SCAN single point of a reference in our DFT code, 2 runs (2 to 4 atoms): 3 to 6 s each on 8 vCPUs (AMD EPYC)."]}